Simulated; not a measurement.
{"formula": "GaAl3N4", "space_group": "Pm", "property": "vacancy", "of": {"defect": "N vacancy", "site": ["N", "1b", 0.8741, 0.5, 0.8255], "charge": 0}, "method": {"name": "r²SCAN supercell, relaxed in a fixed cell", "program": "dft", "known_error": "In 25 pure metals the vacancy's energy was 0.3 eV from the measured one on average and up to 1.1 eV off, and five vacancies other than O's in compounds with a gap were 0.2 to 1.1 eV too low; no alloy or metallic compound was checked, and of magnetic compounds only two oxides, whose O vacancies were 0.3 and 0.9 eV too high."}, "notes": ["It is in a supercell of 96 atoms that repeats every 10.8 Å.", "In the compound the chemical potential of N is at most its element's, and wherever it is lower, the vacancy costs less by as much.", "Only the neutral defect was calculated, though in a crystal with a gap a charged one may cost less.", "An element's sites are numbered in the order in which the structure lists them.", "The remaining notes are on the crystal's structure and ground state.", "The gap in r²SCAN is typically 20 to 30% too narrow, by our tests."], "structure": {"cell": {"a": 5.038, "b": 3.125, "c": 5.411, "beta": 90.04}, "sites": [["Ga", "1a", 0, 0, 0], ["Al", "1a", 0.4985, 0, 0.3346], ["Al", "1b", 0.4988, 0.5, 0.8313], ["Al", "1b", 0.9992, 0.5, 0.4989], ["N", "1a", 0.3888, 0, 0.9999], ["N", "1a", 0.8761, 0, 0.3403], ["N", "1b", 0.3768, 0.5, 0.4991], ["N", "1b", 0.8741, 0.5, 0.8255]], "relaxed_in": "r²SCAN", "starting_structure": "a calculated one from the Materials Project"}, "values": {"formation_energy_with_its_atom_put_in_its_element_eV": 5.21, "the_same_with_no_atom_moved_eV": 5.48, "element_as": "N₂ molecules", "change_of_net_moment_muB": 1.0}, "ground_state": {"method": "r²SCAN", "program": "dft", "energy_above_hull_meV_per_atom": 4, "magnetic_order": "none"}, "notes_on_the_results": {"notes": ["Of the sites that DFT relaxed, the cheapest is N4.", "Relaxing moves the nearest atoms: 2 Al by 0.02 Å inwards on average; 2 Ga by 0.10 Å inwards.", "The crystal's gap in r²SCAN is 4.15 eV, and the vacancy leaves 1.0 electrons in it, about 3.0 eV above the valence band. Its empty levels lie down to about 0.2 eV under the conduction band, and further filled levels lie up to about 0.2 eV above the valence band.", "A learned potential (PET-OMat) gave DFT its first guesses, and found no other low minimum by pushing the atoms around this vacancy. Also relaxed: N2, 0.57 eV higher (its largest move is Ga's 0.10 Å and its highest filled level lies about 3.0 eV above the valence band); N1, 0.65 eV higher (its largest move is Ga's 0.15 Å and its highest filled level lies about 2.9 eV above the valence band). A further site was relaxed only with that potential, which puts N3 higher, though it can misrank them."]}, "run_times": {"this_property": ["The learned potential PET-OMat, relaxations of a supercell with a vacancy (95 atoms, 4 defect positions): 52 s on 16 vCPUs (AMD EPYC).", "r²SCAN relaxation in a fixed cell, 7 runs (9 k-points): from 21 s (95 atoms, 5 steps) to 76 s (95 atoms, spin-polarised, 8 steps) on 16 vCPUs (AMD EPYC), summing to 4.5 min.", "r²SCAN single point, 8 runs (95 atoms, spin-polarised): from 27 s (9 k-points) to 51 s (20 k-points) on 16 vCPUs (AMD EPYC), summing to 4.5 min.", "r²SCAN single point, 4 runs: from 5 s (8 atoms, 108 k-points) to 74 s (95 atoms, 9 k-points, spin-polarised) on 4 vCPUs, summing to 2.6 min.", "Together these used 2.8 vCPU-hours.", "Its runs, timed or not, include those on the perfect crystal, but not any shared ones behind its element's energy."]}}